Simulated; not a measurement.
{"formula": "YPd15Sb4", "space_group": "P4/mmm", "property": "optical response and colour of a metal", "method": {"name": "r²SCAN", "program": "dft", "known_error": "In our tests on 21 metals, its reflectance near 633 nm missed the measured one by 4 percentage points in the median, but by 19 to 28 in copper, TiN and AuAl₂, and in an earlier test by 38 in VN."}, "notes": ["The spectrum is that of independent particles, without local fields or spin–orbit coupling. The free electrons' damping isn't calculated, but taken as 0.1 eV. The transitions between bands are smeared by 0.1 eV, and their lifetimes, which would smooth peaks and dips, are left out.", "A reflectance is a flat surface's at normal incidence, and the colour is that of its mirror reflection in daylight. They and ε are means over polarisations. The film is free-standing and has that mean ε, and the sunlight is AM1.5G. The sphere is far smaller than the wavelength, and a value for a range is a mean over photon energy.", "The lowest plasmon is taken as the first energy at which ε₁ rises through zero with an ε₂ under 2, or under 5 if that zero is sharp. The strongest peak of energy loss can lie far higher. Over 8 eV ε₁ often grazes zero, so the plasmon can be many eV wide, and another zero could have counted. Its energy hasn't been tested against measurement."], "structure": {"cell": {"a": 4.053, "c": 20.005}, "sites": [["Y", "1a", 0, 0, 0], ["Pd", "1c", 0.5, 0.5, 0], ["Pd", "2e", 0, 0.5, 0.5], ["Pd", "2h", 0.5, 0.5, 0.2046], ["Pd", "2h", 0.5, 0.5, 0.4009], ["Pd", "4i", 0, 0.5, 0.1044], ["Pd", "4i", 0, 0.5, 0.3017], ["Sb", "2g", 0, 0, 0.2003], ["Sb", "2g", 0, 0, 0.4001]], "relaxed_in": "r²SCAN", "starting_structure": "a calculated one from the Alexandria database"}, "values": {"unscreened_plasma_energy_of_free_electrons_eV": 3.09, "least_unscreened_plasma_energy_over_polarisations_eV": 1.72, "polarisation_of_plasmon_and_onset": "across c", "lowest_plasmon_eV": 13.3, "interband_onset_eV": null, "reflectance_percent": {"450 nm": 57, "550 nm": 61, "633 nm": 63, "650 nm": 63}, "permittivity_at_633_nm": {"ε1": -4.9, "ε2": 31}, "interband_ε2": {"0.5 eV": 72, "0.75 eV": 44, "1 eV": 31, "1.25 eV": 23, "1.5 eV": 30, "2 eV": 29, "3 eV": 13, "5 eV": 7.4}, "plasmonic_quality_−ε1/ε2_at_633_nm": 0.16, "colour_CIELAB": {"L*": 82, "a*": 1, "b*": 4, "C*": 4}, "sunlight_absorbed_by_an_opaque_piece_percent": 40, "daylight_through_a_10_nm_film_percent": 18, "width_of_hyperbolic_range_eV": 0.0, "absorption_of_a_small_sphere_in_water_um2_per_um3": {"400 to 700 nm": 14, "700 to 1350 nm": 4.2}, "mean_interband_ε2_from_800_to_2500_nm": 36}, "ground_state": {"method": "r²SCAN", "program": "dft", "energy_above_hull_meV_per_atom": 54, "magnetic_order": "none"}, "notes_on_the_results": {"notes": ["The free electrons' plasma energy is 3.09 eV (3.6 across c and 1.7 along c). The plasmon is given for light polarised across c, where the crystal conducts best. That polarisation's ε₁ first rises through zero at 1.07 eV, but with an ε₂ of 27 that is too damped to count as a plasmon. The lowest zero that is sharp, or has little loss, is the plasmon at 13.30 eV.", "Up to 8 eV, the mean ε₂ of the transitions between bands has a local peak of 37 at 1.7 eV. For light polarised across c, the ε₂ of the transitions between bands is already over 1 at 0.3 eV, the lowest energy that is looked at, so no onset is given. A clear window, in which it stays under 1 just above the plasmon, is looked for only where the plasmon lies under 5 eV.", "The absorption of a small sphere of it in water has no strong, clear peak between 0.5 and 5 eV, but rises to 64 μm² per μm³ by 5 eV. The sphere's plasmon needs ε₁ near −3.5 and a small ε₂.", "From 4.23 eV to 4.45 eV, ε₁ is negative for one polarisation and positive for another, and that is the widest of several such stretches. But to count as hyperbolic it has to be larger in size than ε₂ in both, and no such range is 0.05 eV wide. Within that stretch it comes nearest at 4.32 eV, where ε is 0.47 + 7.6i across c and −0.47 + 7.0i along c."]}, "run_times": {"this_property": ["r²SCAN single point with independent-particle optics (20 atoms, 256 k-points, 128-point k-mesh for the optics, 355 bands, k·p interpolation between the k-points): 49 s on 16 vCPUs (AMD EPYC)."]}}